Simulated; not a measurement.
{"formula": "SiS2", "space_group": "P2_1/c", "property": "lattice thermal conductivity", "of": {"temperature_K": 300}, "method": {"name": "the phonons' Boltzmann equation with three-phonon, four-phonon and isotope scattering, and wave-like tunnelling between branches, on forces from r²SCAN", "program": "The DFT code, phono3py 4.13 and FourPhonon 1.3, with our own scripts for the force constants", "known_error": "In our test of r²SCAN near 300 K on 44 crystals that are bonded in three dimensions, it lay typically 13% above single crystals' measured values and 50% above polycrystals', and one in ten was off by a factor of 2."}, "notes": ["The conductivity is a mean over directions, for the perfect lattice as it is at 0 K, whether or not that survives to this temperature.", "The force constants were fitted to the forces in 70 randomly displaced supercells, with Born charges found by perturbation theory with r²SCAN.", "The strongest bonds set the cubic forces' share, which says little of a loosely held atom.", "The carriers' medians are weighted by the heat that each mode carries, and that of the free path needn't be the product of the other two. These medians follow whichever modes still carry the heat, so more scattering can raise them.", "Branches are counted from the lowest at each wavevector.", "The phonons' mesh has 147 wavevectors, and a listed mode's share of the heat is that of all its equivalent wavevectors together. The modes nearest Γ also stand for the longer waves that the mesh misses, so their shares, and those of the lowest frequencies, depend on the mesh.", "Tunnelling between branches is in the conductivity, and is left out of the shares of the heat and of the medians.", "The grains' walls are taken to scatter every phonon. The values by axis within one grain have the bulk crystal's tunnelling.", "An element's sites are numbered in the order in which the structure lists them.", "Wavevectors q are in the reciprocal axes of the conventional cell.", "The remaining notes are on the crystal's structure and ground state.", "The gap in r²SCAN is typically 20 to 30% too narrow, by our tests."], "caution": "The crystal's structure or ground state is in some doubt; see the notes after the results.", "structure": {"cell": {"a": 7.39, "b": 7.52, "c": 15.081, "beta": 101.89}, "sites": [["Si", "4e", 0.0591, 0.1406, 0.3365], ["Si", "4e", 0.1966, 0.1294, 0.6645], ["Si", "4e", 0.3653, 0.1295, 0.0009], ["S", "4e", 0.0863, 0.611, 0.9036], ["S", "4e", 0.0894, 0.1276, 0.921], ["S", "4e", 0.2242, 0.6228, 0.2308], ["S", "4e", 0.2554, 0.1409, 0.2495], ["S", "4e", 0.4054, 0.1372, 0.5843], ["S", "4e", 0.4143, 0.6184, 0.5713]], "relaxed_in": "r²SCAN", "starting_structure": "a calculated one from the Materials Project"}, "values": {"conductivity_W_per_m_K": 3.3, "conductivity_by_axis_W_per_m_K": {"a": 3.4, "b": 3.9, "c": 2.9}, "principal_conductivities_W_per_m_K": [2.2, 3.7, 3.9], "isotopically_pure_conductivity_W_per_m_K": 3.3, "conductivity_in_100_nm_grains_W_per_m_K": 2.3, "conductivity_by_axis_within_one_100_nm_grain_W_per_m_K": {"a": 2.2, "b": 2.8, "c": 2.1}, "frequency_below_which_heat_is_carried_in_100_nm_grains_cm-1": {"50%": 54, "90%": 197}, "percent_of_heat_by_the_lowest_three_branches_in_100_nm_grains": 43, "lattice_thermal_diffusivity_mm2_per_s": 2.2, "isochoric_heat_capacity_MJ_per_m3_K": 1.48, "heat_carriers": {"median_free_path_nm": 37, "median_speed_km_per_s": 2.2, "median_lifetime_ps": 15, "percent_of_heat_capacity_that_carries_half_the_heat": 1.1}, "frequency_below_which_heat_is_carried_cm-1": {"50%": 45, "90%": 167}, "percent_of_heat_by_frequency_cm-1": {"0 to 25": 17, "25 to 50": 41, "50 to 75": 15, "75 to 100": 6, "100 to 125": 4, "125 to 150": 4, "150 to 175": 3, "175 to 200": 2, "200 to 225": 2, "over 225": 4}, "percent_of_heat_by_branch": {"1": 21, "2": 19, "3": 17, "4": 4, "5": 8, "6": 3, "7 to 108": 29}, "modes_that_carry_the_most_heat": [{"branch": 3, "at": "q = (0, 1/7, 0)", "equivalent_wavevectors": 2, "frequency_cm-1": 27, "speed_km_per_s": 4.0, "lifetime_ps": 55, "percent_of_heat": 3.3}, {"branch": 3, "at": "q = (1/7, 0, 0)", "equivalent_wavevectors": 2, "frequency_cm-1": 27, "speed_km_per_s": 3.9, "lifetime_ps": 49, "percent_of_heat": 3.0}, {"branch": 2, "at": "q = (1/7, 0, 0)", "equivalent_wavevectors": 2, "frequency_cm-1": 20, "speed_km_per_s": 3.0, "lifetime_ps": 67, "percent_of_heat": 2.3}, {"branch": 3, "at": "q = (0, 0, 1/3)", "equivalent_wavevectors": 2, "frequency_cm-1": 29, "speed_km_per_s": 4.2, "lifetime_ps": 26, "percent_of_heat": 2.3}, {"branch": 2, "at": "q = (0, 1/7, 0)", "equivalent_wavevectors": 2, "frequency_cm-1": 22, "speed_km_per_s": 3.4, "lifetime_ps": 51, "percent_of_heat": 2.2}, {"branch": 5, "at": "q = (0, 1/7, 1/3)", "equivalent_wavevectors": 4, "frequency_cm-1": 46, "speed_km_per_s": 4.3, "lifetime_ps": 15, "percent_of_heat": 2.1}, {"branch": 3, "at": "q = (1/7, 0, −1/3)", "equivalent_wavevectors": 2, "frequency_cm-1": 43, "speed_km_per_s": 4.3, "lifetime_ps": 22, "percent_of_heat": 1.8}, {"branch": 1, "at": "q = (1/7, 0, 0)", "equivalent_wavevectors": 2, "frequency_cm-1": 18, "speed_km_per_s": 3.0, "lifetime_ps": 51, "percent_of_heat": 1.7}], "heat_capacity_weighted_anharmonic_linewidth_percent_of_frequency": 0.7, "cubic_forces_at_classical_thermal_displacements_percent_of_harmonic": 14, "four_phonon_percent_of_heat_carrying_phonons_scattering": 10, "tunnelling_percent_of_conductivity": 7}, "ground_state": {"method": "r²SCAN", "program": "dft", "energy_above_hull_meV_per_atom": 18, "magnetic_order": "none"}, "notes_on_the_results": {"notes": ["The direction of the lowest principal value lies 30° from the normal to a and b.", "The conductivity would be 11% higher without four-phonon scattering, and unchanged in the relaxation-time approximation.", "Our own correction for the longest sound waves, which phono3py's mesh samples poorly, gives 14% of the conductivity.", "Tunnelling isn't calculated again for the mean values without four-phonon scattering, with one isotope of each element and in grains, but is held at 0.22 W/(m K).", "By the fitted force constants, the lowest optical mode at Γ is 50 cm⁻¹, with 73% of its kinetic energy on S (18% on S6 and 17% on S5) and 27% on Si (15% on Si3); and the lowest mode of the waves that double the cell, at q = (0, 0, 1/2), is 29 cm⁻¹, with 71% of its kinetic energy on S (12% on S5 and 12% on S4) and 29% on Si. Under 40 cm⁻¹ the fit can be off by tens of cm⁻¹, and can hide a weak instability.", "A separate calculation of its harmonic spectrum, by frozen waves, found no imaginary mode at its own wavevectors.", "The remaining notes are on the crystal's structure and ground state.", "The crystal lies 18 meV per atom above another structure of this formula, one built by analogy with a form of GeS₂, in space group P2_1/c too, whose strongest bonds, judged by their lengths, form layers.", "Another structure of this formula, a measured one (COD 1010272) in space group Ibam, whose strongest bonds, judged by their lengths, form chains, lies 16 meV per atom below the crystal."]}, "run_times": {"this_property": ["Drawing of randomly displaced supercells: 4 s on 4 vCPUs (Intel Xeon).", "r²SCAN single point, 74 runs: from 10 s (108 atoms, 2 k-points) to 91 s (180 atoms, 2×2×2 k-mesh) on 16 vCPUs (AMD EPYC), summing to 32 min.", "r²SCAN DFPT permittivity and Born charges with their ground state (36 atoms, 12 k-points, further k-points of its own for the field's response): 52 s on 16 vCPUs (AMD EPYC).", "phono3py and FourPhonon, phonon Boltzmann transport with three-phonon scattering and randomly sampled four-phonon processes, after a fit of force constants to given forces (36 atoms, 147 three-phonon q-points): 12 min on 16 vCPUs (Intel Xeon).", "Together these used 12 vCPU-hours."]}}